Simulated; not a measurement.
{"formula": "Cs2CoMnS4", "space_group": "Fddd", "property": "magnetic ground state among collinear orders", "method": {"name": "r²SCAN+rVV10", "program": "dft", "known_error": "On insulators without a U in our tests, it told rightly whether a magnet has a net moment or is an antiferromagnet in 124 of 135, missed measured ordered moments by 0.4 μB on average, and gave an order to 9 of 22 that really have none. Its competing phases and elements may have used any of our builds. Put on one zero, their energies agreed within 0.13 meV per atom in nine of ten, but about one magnetic run in fifty ended in another state."}, "notes": ["The moments are spins alone, and a site's is that within a sphere whose radius is about 0.4 of its atom's shortest bond.", "r²SCAN's large moments can open a gap in a chalcogenide or pnictide of Fe, Co or Ni that is really a metal, as FeSe is, though a real gap may also be over twice as wide."], "caution": "Some of these results are doubtful; see the notes after them.", "values": {"magnetic_order": "ferrimagnetic", "kind_of_order_is_decided_in_this_method": true, "net_moment_μB_per_formula_unit": 0.0, "site_moments_μB": {"Co": 2.39, "Mn": -3.09, "S": 0.15}, "list_of_orders_from_another_structure_or_filling": [{"order": "the ground state's order (spins opposed in all of the Co–Mn pairs at 2.69 Å, all at 6.96 Å and none of the Co–Co pairs at 7.09 Å)", "energy_meV_per_magnetic_atom": -348}, {"order": "spins opposed in all of the Co–Mn pairs at 2.69 Å, all at 6.96 Å and half of the Co–Co pairs at 7.09 Å", "energy_meV_per_magnetic_atom": -347}, {"order": "spins opposed in all of the Co–Mn pairs at 2.69 Å, all at 6.96 Å and all of the Co–Co pairs at 7.09 Å", "energy_meV_per_magnetic_atom": -345}, {"order": "parallel spins", "energy_meV_per_magnetic_atom": 0}]}, "structure": {"origin_choice": 2, "cell": {"a": 5.381, "b": 13.92, "c": 24.098}, "sites": [["Cs", "16g", 0.125, 0.125, 0.4474], ["Co", "8a", 0.125, 0.125, 0.125], ["Mn", "8b", 0.125, 0.125, 0.625], ["S", "32h", 0.1287, 0.2849, 0.9263]], "relaxed_in": "r²SCAN+rVV10", "starting_structure": "a calculated one from the Alexandria database"}, "ground_state": {"method": "r²SCAN+rVV10", "program": "dft", "energy_above_hull_meV_per_atom": 5}, "notes_on_the_results": {"notes": ["By their coarse meshes of k-points, the list's energies can be several meV off.", "The runs in the list of orders had another structure, spin state or filling of the orbitals than the ground state, so their energies don't measure the coupling of its spins.", "The crystal lies 5 meV per atom above another structure of this formula, one from our own calculations in space group Imm2.", "Spins are opposed in all of the Co–Mn pairs at 2.69 Å.", "This is the lowest state found from 28 collinear starts. The list's distances and energies, per Co or Mn atom, are from rougher runs with fewer k-points, on one structure close to the final one. With the two compared states relaxed and with the full k-points, this state lies 269 meV per Co or Mn atom below parallel spins. The list leaves out further states, from −175 up.", "Parallel spins gain 23 meV per Co or Mn atom when they are relaxed from the opposed order's symmetrised structure and larger moments. That shifts atoms by up to 0.11 Å, and the gain includes any tilts or other moves that come with it. The comparison of the orders is with that state."]}}